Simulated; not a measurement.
{"formula": "Sr2CuO2Br2", "space_group": "I4/mmm", "property": "relaxed structure and ground state", "method": {"name": "r²SCAN+D3", "program": "dft", "in_general": "The crystal is relaxed with density functional theory in a plane-wave PAW code, using r²SCAN+D3, with spin. That is r²SCAN, a meta-GGA functional, with the D3(BJ) correction for dispersion forces. DFT starts from a learned potential's guess (PET-MAD or PET-OMat) where that lies near the starting structure, and from the starting structure too where the guess goes far. A few collinear magnetic orders are tried wherever a moment survives, and the relaxation keeps the starting symmetry unless such an order lowers it. All this is at 0 K, for perfectly ordered crystals, without zero-point energy, spin–orbit coupling or a Hubbard U. D3 adds an attraction between pairs of atoms, whose strength goes by their elements and their numbers of neighbours. It is used with Becke–Johnson damping and without its three-body term. D4 has one, but its pair terms differ too, since they depend on charges and have other fitted numbers. In the binding between layers, chains or molecules, that difference outweighed the triples in about half of 38 crystals that we compared. For some elements the pairs' strength can change abruptly with the number of neighbours, which put steps of up to 75 meV per atom in the energies of their measured crystals as we scaled the cells. Such steps turned up with Cr, Mn, Fe, Co, Ni, Ge, Mo, Tc, Ru, Pd, In, Sn, W, Re, Tl and Pb, though seldom with some of them."}, "structure": {"cell": {"a": 3.969, "c": 17.293}, "sites": [["Sr", "4e", 0, 0, 0.4036], ["Cu", "2a", 0, 0, 0], ["O", "4c", 0, 0.5, 0], ["Br", "4e", 0, 0, 0.1773]], "relaxed_in": "r²SCAN+D3", "starting_structure": "a calculated one from the Materials Project", "before_relaxation": {"space_group": "I4/mmm", "cell": {"a": 3.994, "c": 18.932}, "sites": [["Sr", "4e", 0, 0, 0.4101], ["Cu", "2a", 0, 0, 0], ["O", "4c", 0, 0.5, 0], ["Br", "4e", 0, 0, 0.1679]]}}, "values": {"volume_Å3_per_atom": 19.46, "density_g_per_cm3": 5.25, "formation_energy_eV_per_atom": -2.223, "band_gap_eV": 0.57, "least_direct_gap_eV": 1.15, "magnetic_order": "antiferromagnetic", "net_spin_moment_μB_per_formula_unit": 0.0, "largest_atomic_spin_moment_μB": 0.5}, "notes_on_the_results": {"notes": ["Relaxed Sr₂CuO₂Br₂: space group I4/mmm, 7 atoms in the primitive cell, 19.46 Å³ per atom, 5.25 g/cm³", "Neighbours: Sr has 4 O at 2.59 Å, 5 Br (4 at 3.14 and 1 at 3.91 Å), 4 Cu at 3.26 Å and 1 Sr at 3.34 Å. Cu has 4 O at 1.98 Å and 2 Br at 3.07 Å [CuO₄Br₂ octahedron, uneven bonds]. O has 2 Cu at 1.98 Å (180° apart) and 4 Sr at 2.59 Å. Br has 1 Cu at 3.07 Å and 5 Sr (4 at 3.14 and 1 at 3.91 Å). The shortest Cu–Cu distance is 3.97 Å.", "The strongest bonds, judged by their lengths, form layers, and the shortest contact between those is Br–Br at 3.77 Å.", "Formation energy: −2.223 eV per atom, from fcc Sr (space group Fm-3m, ferromagnetic in r²SCAN+D3, unlike the real metal; the moments lower it by about 8 meV per atom), fcc Cu (space group Fm-3m), O₂ molecules and solid Br₂ (space group Cmce).", "Magnetism: antiferromagnetic, with no net moment. Spins are opposed in all of the Cu–Cu pairs at 3.97 Å and in none at 5.61 Å. The spins form alternating (110) layers, 2.8 Å apart. The pairs that O bridges at over 140° are Cu–O–Cu at 3.97 Å (180°), all opposed. The moments within atomic spheres, whose radii are about 0.4 of each atom's shortest bond and so grow with it, are Cu ±0.50 μB.", "This is the lowest state found from 11 collinear starts. On the structure relaxed from parallel spins, rougher runs with fewer k-points give the states these energies in meV per Cu, by the share of Cu–Cu pairs that are opposed: this order (all at 3.96 Å and half at 9.11 Å), −79; parallel (0.1 μB on Cu), 0; none at 3.96 Å and all at 9.11 Å (0.2 μB on Cu), 0.0; no moments, +10.7. With each relaxed and with the full k-points, this state lies 78 meV per Cu below the state without moments. In the list, the states at 0, 0.0 and +10.7 are metals.", "Band gap (r²SCAN+D3): 0.57 eV, indirect. The least direct gap is 1.15 eV. That is in the zone of the magnetic cell, which is twice as large as the crystal's primitive cell and folds its bands."]}, "run_times": {"this_calculation": ["r²SCAN+D3 single point, 12 runs: from 3 s (7 atoms, 128 k-points, light settings) to 24 s (7 atoms, 200 k-points, spin-polarised, light settings) on 4 vCPUs (AMD EPYC), summing to 2.9 min.", "r²SCAN+D3 single point, 2 runs (14 atoms, 100 k-points, spin-polarised, light settings): 13 to 49 s each on 16 vCPUs (AMD EPYC).", "r²SCAN+D3 relaxation, 10 runs (spin-polarised): from 34 s (7 atoms, 400 k-points, 10 steps) to 3.3 min (7 atoms, 400 k-points, 7 steps) on 16 vCPUs, summing to 13 min.", "r²SCAN+D3 relaxation, with its SCF unconverged, 2 runs (7 atoms, 400 k-points, spin-polarised): 25 to 36 s each on 16 vCPUs (AMD EPYC).", "r²SCAN+D3 single point with band energies, 2 runs (14 atoms, 189 k-points, spin-polarised): 17 s (bands at 40 k-points) and 25 s (bands at 101 k-points) on 16 vCPUs (AMD EPYC).", "s-dftd3, D3 dispersion energies at several volumes (7 atoms): 1 s on 4 vCPUs (Intel Xeon).", "Together these used 4.3 vCPU-hours."]}}